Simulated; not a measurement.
{"formula": "KBrF2", "space_group": "R-3m", "property": "spin–orbit splittings at the band edges", "method": {"name": "r²SCAN with spin–orbit coupling", "program": "dft", "known_error": "In our tests on 11 semiconductors with no atom heavier than tellurium, r²SCAN's split-off energies were typically 5% under the measured ones (in Carrier and Wei, arXiv:cond-mat/0403409), while its gaps are usually too narrow, and its spin splittings have had only one test against measurement (Sakano et al., arXiv:1205.3005)."}, "notes": ["The bands, and so the gap, were made self-consistent with spin–orbit coupling, with no atom moved.", "The crystal has an inversion, which with time reversal keeps every level twofold, so no band's spins are split.", "Coordinates of k are in the reciprocal axes of the conventional cell.", "The remaining notes are on the crystal's structure and ground state.", "The gap of a halide in r²SCAN is typically 25 to 35% too narrow, by our tests."], "structure": {"cell": {"a": 4.322, "c": 17.709}, "sites": [["K", "3a", 0, 0, 0], ["Br", "3b", 0, 0, 0.5], ["F", "6c", 0, 0, 0.3882]], "relaxed_in": "r²SCAN", "starting_structure": "a calculated one from the Open Quantum Materials Database"}, "values": {"r²SCAN_gap_without_the_coupling_eV": 3.11, "r²SCAN_gap_with_the_coupling_eV": 2.97, "valence_top_at": "Γ", "conduction_bottom_at": "zone-boundary point k = (0, 0, 1.5)", "valence_spin_splitting_meV": 0, "valence_spin_splitting_coefficient_α_eV_Å": 0, "conduction_spin_splitting_meV": 0, "conduction_spin_splitting_coefficient_α_eV_Å": 0}, "ground_state": {"method": "r²SCAN", "program": "dft", "energy_above_hull_meV_per_atom": 0, "magnetic_order": "none"}, "notes_on_the_results": {"notes": ["Without the coupling, neither edge is a threefold level that lies clear of the other bands, so no split-off energy is given."]}, "run_times": {"this_property": ["r²SCAN+SOC single point with band energies (4 atoms, 108 k-points, with a search for the band edges over many further k-points): 5 s on 16 vCPUs (AMD EPYC)."]}}